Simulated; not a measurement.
{"formula": "Ti2FeRh", "space_group": "P4/mmm", "property": "Bader charges", "method": {"name": "r²SCAN, with Bader's analysis of the density", "program": "our DFT code", "known_error": "In our tests on over 100 crystals, our DFT code's and VASP's mean charges of an element differed by 0.01 e in the median, and by about 0.3 e at most, in perchlorates, where our DFT code's match a calculation with all the electrons."}, "notes": ["A Bader charge is not an oxidation state: in a salt it's usually smaller, and in an alloy it also counts how the atoms share the space.", "Our own script averages the atoms' charges, and gives any maximum of the density on a bond between two like atoms of a non-metal or metalloid to those atoms.", "Electrons between the atoms, as in an electride, count as an atom's unless the density has a maximum there.", "The remaining notes are on the crystal's structure and ground state.", "r²SCAN puts the magnetic metals Cr, Fe and Co too low in energy beside many of their compounds, so one that has been made can seem unstable, most of all where that element is among its competing phases.", "r²SCAN can give a metal moments that are too large, or that the real one lacks, and can choose the wrong order."], "caution": "The crystal's structure or ground state is in some doubt; see the notes after the results.", "structure": {"cell": {"a": 4.31, "c": 3.046}, "sites": [["Ti", "2e", 0, 0.5, 0.5], ["Fe", "1a", 0, 0, 0], ["Rh", "1c", 0.5, 0.5, 0]], "relaxed_in": "r²SCAN", "starting_structure": "a calculated one from the Alexandria database"}, "values": {"mean_charges_e": {"Ti": 1.35, "Fe": -0.95, "Rh": -1.74}, "mean_basin_volumes_Å3": {"Ti": 9.8, "Fe": 16.3, "Rh": 20.6}}, "ground_state": {"method": "r²SCAN", "program": "our DFT code", "energy_above_hull_meV_per_atom": 37, "magnetic_order": "ferromagnetic"}, "notes_on_the_results": {"notes": ["The remaining notes are on the crystal's structure and ground state.", "The crystal lies 37 meV per atom above another structure of this formula, one from Alexandria in space group P4/mmm too but with its atoms arranged differently."]}, "run_times": {"this_property": ["Our DFT code, r²SCAN single point with Bader charges (4 atoms, 3,630 k-points, spin-polarised): 2.4 min on 4 vCPUs (Intel Xeon)."]}}